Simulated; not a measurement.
{"formula": "Sr2C3", "space_group": "Fdd2", "property": "surface energy and band edges", "of": {"face": "(0 1 0)", "termination": "Sr, with C at 0.31 Å beneath it as cut"}, "method": {"name": "r²SCAN on a slab, with HSE06 for the band edges that are marked so", "program": "dft", "known_error": "In our tests on ten faces, ionisation energies were on average 0.4 eV off in HSE06 and 0.8 in r²SCAN, and up to 1.1 and 1.7 too low (MgO), and seven faces' affinities 0.3 and 0.4 eV off on average, and up to 0.9 and 1.2; the surface energy is untested."}, "notes": ["The band edges are the crystal's own, and leave out the face's states in the gap.", "The cut breaks 9.3 Sr–C (2.74 Å) bonds per nm², for the two new faces together.", "The slab is bare and stoichiometric. A learned potential (PET-OMat) chose its cut and starting positions, from which r²SCAN relaxed it, with its middle held. A reconstruction may have been missed.", "The remaining notes are on the crystal's structure and ground state.", "The gap in r²SCAN is typically 20 to 30% too narrow, by our tests."], "caution": "Some of these results are doubtful; see the notes after them.", "values": {"surface_energy_J_per_m2": 0.66, "ionisation_energy_eV": 2.2, "electron_affinity_eV": 0.85, "ionisation_energy_hse06_eV": 2.38, "electron_affinity_hse06_eV": 0.67, "gap_at_face_eV": 0.98, "filled_surface_states_above_valence_top_eV": 0.24, "empty_surface_states_below_conduction_bottom_eV": 0.12, "tensile_surface_stress_averaged_over_directions_N_per_m": 0.3, "outer_atoms_move_out_from_slab_middle_A": {"Sr": -0.11}}, "structure": {"cell": {"a": 10.447, "b": 17.592, "c": 4.109}, "sites": [["Sr", "16b", 0.1092, 0.1886, 0], ["C", "8a", 0, 0, 0.2448], ["C", "16b", 0.1037, 0.0438, 0.2431]], "relaxed_in": "r²SCAN", "starting_structure": "a guess, made by putting other elements into another crystal's structure, and relaxing or resizing it with learned potentials", "slab": {"atoms": 30, "thickness_A": 26.4, "surface_cell": {"a": 4.11, "b": 5.61, "gamma": 111.5}}}, "ground_state": {"method": "r²SCAN", "program": "dft", "energy_above_hull_meV_per_atom": 22, "magnetic_order": "none"}, "notes_on_the_results": {"notes": ["Relaxed in a learned potential, the crystal itself gains a little by distorting, which may have lowered this surface energy by up to 0.04 J/m².", "The lowest of the face's empty states lies only 0.97 eV under the vacuum level, and so may reach well outside the face.", "The remaining notes are on the crystal's structure and ground state.", "The crystal lies 22 meV per atom above another structure of this formula, one from our own calculations in space group C2/m."]}, "run_times": {"this_property": ["The learned potential PET-OMat, first guess at the structure, which DFT may not use (10 atoms): 7 s on 4 vCPUs (Intel Xeon).", "The learned potential PET-OMat, screening and relaxations of candidate slabs, 3 runs (at most 128 atoms): from 1.7 min (1 face) to 13 min (14 faces) on 16 vCPUs (AMD EPYC), summing to 17 min.", "r²SCAN relaxation in a fixed cell, 11 runs (cell with vacuum): from 13 s (30 atoms, 12 k-points, 7 steps) to 4.4 min (50 atoms, 12 k-points, 7 steps) on 16 vCPUs, summing to 14 min.", "r²SCAN single point, 6 runs: from 11 s (20 atoms, 9 k-points, cell with vacuum) to 26 s (10 atoms, 180 k-points) on 4 vCPUs (Intel Xeon), summing to 1.8 min.", "r²SCAN single point, 15 runs: from 9 s (30 atoms, 15 k-points, cell with vacuum) to 7.2 min (100 atoms, 30 k-points, cell with vacuum) on 16 vCPUs, summing to 22 min.", "r²SCAN single point with band energies, 4 runs (cell with vacuum): from 23 s (30 atoms, 20 k-points, bands at 46 k-points) to 13 min (100 atoms, 30 k-points, bands at 14 k-points) on 16 vCPUs, summing to 19 min.", "r²SCAN single point with band energies, 2 runs (10 atoms, bands at 1 k-point): 7 s (40 k-points) and 11 s (120 k-points) on 4 vCPUs (Intel Xeon).", "HSE06 single point with band energies (10 atoms, 120 k-points, bands at 3 k-points): 33 s on 16 vCPUs (AMD EPYC).", "HSE06 single point, 2 runs (cell with vacuum): 10 s (20 atoms, 9 k-points) and 85 s (30 atoms, 15 k-points) on 16 vCPUs.", "Together these used 20 vCPU-hours.", "These runs were for 4 cuts of its faces together."]}}